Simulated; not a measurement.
{"formula": "BaMn2(P2O7)2", "space_group": "P-1", "property": "altermagnetism and spin splitting", "method": {"name": "r²SCAN+U (U = 1.7 eV on Mn)", "program": "dft", "known_error": "Its classing of a given order agreed with a second analysis for all 137 antiferromagnets in our tests, so it is as sure as the calculated order and structure."}, "notes": ["The remaining notes are on the crystal's structure and ground state.", "In our tests on oxides, the gap in r²SCAN with a U missed measured ones by 0.5 eV on average, and was about as often too wide as too narrow.", "r²SCAN+U can choose the wrong magnetic order, or give one to a crystal that really has none."], "structure": {"cell": {"a": 6.038, "b": 6.101, "c": 8.196, "alpha": 96.87, "beta": 100.2, "gamma": 105.08}, "sites": [["Ba", "1a", 0, 0, 0], ["Mn", "2i", 0.3798, 0.6918, 0.2324], ["P", "2i", 0.1764, 0.4697, 0.8028], ["P", "2i", 0.4797, 0.2448, 0.3356], ["O", "2i", 0.0726, 0.6872, 0.269], ["O", "2i", 0.2028, 0.647, 0.9546], ["O", "2i", 0.2558, 0.6036, 0.6566], ["O", "2i", 0.3164, 0.3664, 0.2372], ["O", "2i", 0.3288, 0.3059, 0.836], ["O", "2i", 0.4339, 0.0157, 0.2172], ["O", "2i", 0.4532, 0.2299, 0.5105]], "relaxed_in": "r²SCAN+U (U = 1.7 eV on Mn)", "starting_structure": "a guess, made by putting other elements into another crystal's structure, and relaxing or resizing it with learned potentials"}, "values": {"is_altermagnet": false, "largest_spin_moment_within_a_sphere_μB": 3.38}, "ground_state": {"method": "r²SCAN+U", "program": "dft", "energy_above_hull_meV_per_atom": 0, "magnetic_order": "antiferromagnetic"}, "notes_on_the_results": {"notes": ["In the calculated order, spins are opposed in all of the Mn–Mn pairs at 4.87 Å and in all at 5.14 Å. The real crystal's pattern can be another.", "It isn't an altermagnet, since an inversion takes one spin's atoms to the other's, which makes the two spins' bands the same at every k-point. None of the orders that were searched is one."]}}